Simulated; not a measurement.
{"formula": "La2Co12As7", "space_group": "P-6", "property": "electric field gradients and quadrupole couplings", "method": {"name": "r²SCAN", "program": "dft", "known_error": "In our tests on 74 crystals, none a known magnet or with a U, 83 quadrupole couplings lay typically 10% from the measured ones, but small ones can be far off, and in four salts with nearly degenerate d orbitals Fe's Mössbauer splittings were mostly 1.6 to 3 times too large."}, "notes": ["The gradients are for atoms at rest. Vzz is the tensor's principal value of largest size. A coupling is the size of eQVzz/h, for the isotope's tabulated quadrupole moment Q (Stone, IAEA, INDC(NDS)-0833, 2021). A site's number counts its element's sites in the structure's order.", "The gradients are those of the magnetic state, whose order, uneven filling of the orbitals or slight distortion can give a site a gradient or an asymmetry that the structure's symmetry forbids. Where it makes a site's atoms differ, the largest is given. An NQR line leaves out the hyperfine field of that order, which would split it.", "The remaining notes are on the crystal's structure and ground state.", "r²SCAN puts the magnetic metals Cr, Fe and Co too low in energy beside many of their compounds, so one that has been made can seem unstable, most of all where that element is among its competing phases.", "r²SCAN can give a metal moments that are too large, or that the real one lacks, and can choose the wrong order."], "caution": "Some of these results are doubtful; see the notes after them.", "values": {"sites": {"La1": {"Vzz_1e21_V_per_m2": 0.65, "asymmetry": 0.0, "isotope": "139La", "quadrupole_coupling_size_MHz": 3.26, "highest_NQR_line_MHz": 0.698}, "La2": {"Vzz_1e21_V_per_m2": -0.72, "asymmetry": 0.0, "isotope": "139La", "quadrupole_coupling_size_MHz": 3.56, "highest_NQR_line_MHz": 0.764}, "Co1": {"Vzz_1e21_V_per_m2": -2.62, "asymmetry": 0.41, "isotope": "59Co", "quadrupole_coupling_size_MHz": 26.6, "highest_NQR_line_MHz": 5.61}, "Co2": {"Vzz_1e21_V_per_m2": -1.05, "asymmetry": 0.77, "isotope": "59Co", "quadrupole_coupling_size_MHz": 10.7, "highest_NQR_line_MHz": 2.14}, "Co3": {"Vzz_1e21_V_per_m2": -2.45, "asymmetry": 0.88, "isotope": "59Co", "quadrupole_coupling_size_MHz": 24.9, "highest_NQR_line_MHz": 4.9}, "Co4": {"Vzz_1e21_V_per_m2": 2.32, "asymmetry": 0.92, "isotope": "59Co", "quadrupole_coupling_size_MHz": 23.6, "highest_NQR_line_MHz": 4.6}, "As1": {"Vzz_1e21_V_per_m2": 10.1, "asymmetry": 0.0, "Vzz_axis": "along c", "isotope": "75As", "quadrupole_coupling_size_MHz": 76.0, "highest_NQR_line_MHz": 38.0}, "As2": {"Vzz_1e21_V_per_m2": -6.44, "asymmetry": 0.77, "Vzz_axis": "at right angles to c", "isotope": "75As", "quadrupole_coupling_size_MHz": 48.4, "highest_NQR_line_MHz": 26.5}, "As3": {"Vzz_1e21_V_per_m2": 3.29, "asymmetry": 0.61, "Vzz_axis": "at right angles to c", "isotope": "75As", "quadrupole_coupling_size_MHz": 24.8, "highest_NQR_line_MHz": 13.1}}}, "structure": {"cell": {"a": 9.328, "c": 3.908}, "sites": [["La", "1a", 0, 0, 0], ["La", "1d", "1/3", "2/3", 0.5], ["Co", "3j", 0.0871, 0.3902, 0], ["Co", "3j", 0.3914, 0.205, 0], ["Co", "3k", 0.0446, 0.7585, 0.5], ["Co", "3k", 0.5631, 0.1343, 0.5], ["As", "1e", "2/3", "1/3", 0], ["As", "3j", 0.0721, 0.6371, 0], ["As", "3k", 0.2687, 0.0398, 0.5]], "relaxed_in": "r²SCAN", "starting_structure": "a calculated one from the Alexandria database"}, "ground_state": {"method": "r²SCAN", "program": "dft", "energy_above_hull_meV_per_atom": 97, "magnetic_order": "ferromagnetic"}, "notes_on_the_results": {"notes": ["By Löwdin's projections, As1's p orbital along the axis of Vzz holds 1.26 electrons, and the two across it 1.26 each on average; As2's p orbital along the axis of Vzz holds 1.30 electrons, and the two across it 1.27 each on average; As3's p orbital along the axis of Vzz holds 1.27 electrons, and the two across it 1.30 each on average. These counts move charge from anions to cations, so they compare only between sites with like neighbours, and to about 0.03 electron. In our tests an imbalance of under 0.2 electron followed the gradient poorly.", "At La1, La2, Co1, Co2, Co3 and Co4, a coarser mesh of k-points may change the gradient by up to a quarter, or by 0.04 × 10²¹ V/m² where it is small.", "Where the asymmetry is near 1, Vzz's sign and axis say little."]}, "run_times": {"this_property": ["r²SCAN single point with electric field gradients, 2 runs (21 atoms, spin-polarised): 5.4 min (351 k-points) and 6.0 min (784 k-points) on 16 vCPUs (Intel Xeon).", "r²SCAN single point (21 atoms, 468 k-points, spin-polarised): 4.9 min on 16 vCPUs (Intel Xeon).", "Together these used 4.3 vCPU-hours."]}}